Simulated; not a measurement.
{"formula": "HfO2", "space_group": "P4_2/nmc", "property": "band gap", "method": {"name": "HSE06, without phonons or spin–orbit coupling, but for the values that name the coupling", "program": "dft"}, "notes": ["The change that spin–orbit coupling makes to the gap is from HSE06 made self-consistent with it."], "values": {"band_gap_eV": 6.37, "gap_type": "indirect", "valence_top_at": "Z", "conduction_bottom_at": "Γ", "least_direct_gap_eV": 6.45, "least_direct_gap_at": "Γ", "band_gap_with_spin_orbit_eV": 6.37, "least_direct_gap_with_spin_orbit_eV": 6.44}, "measured": ["Measured on HfO2 (amorphous): band gap 5.7 eV (electron energy loss spectroscopy).", "Measured on HfO2 (monoclinic, P21/c): band gap 5.7 eV.", "Measured on HfO2 (phase not stated): band gap 5.68 eV (approximate value).", "Measured on HfO2 (phase not stated): smallest direct gap 5.9 eV."], "structure": {"origin_choice": 2, "cell": {"a": 3.577, "c": 5.202}, "sites": [["Hf", "2a", 0.75, 0.25, 0.75], ["O", "4d", 0.25, 0.25, 0.0539]], "relaxed_in": "r²SCAN", "starting_structure": "a calculated one from the Materials Project"}, "ground_state": {"method": "r²SCAN", "program": "dft", "energy_above_hull_meV_per_atom": 48, "band_gap_eV": 5.27, "band_gap_with_spin_orbit_eV": 5.27, "magnetic_order": "none"}, "notes_on_the_results": {"notes": ["The remaining notes are on the crystal's structure and ground state.", "The crystal lies 48 meV per atom above another structure of this formula, a measured one (COD 1528988) in space group P2_1/c."], "on_the_method": {"known_error": "In our tests on 19 crystals other than halides to which it gave over 6 eV, HSE06 missed the measured gap, mostly an edge of absorption, by 0.65 eV on average, and was usually too narrow."}}, "run_times": {"this_property": ["HSE06 single point with band energies (6 atoms, 72 k-points, bands at 3 k-points): 8 s on 16 vCPUs (AMD EPYC).", "HSE06 single point (6 atoms, 64 k-points): 8 s on 16 vCPUs (AMD EPYC).", "HSE06+SOC single point (6 atoms, 64 k-points): 39 s on 16 vCPUs (AMD EPYC).", "Together these used 15 vCPU-minutes."]}}